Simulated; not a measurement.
{"formula": "AgGaS2", "space_group": "I-42d", "property": "point defect", "of": {"defect": "S on Ga's site"}, "method": {"name": "r²SCAN supercell at one k-point, searched from several starting structures in PBEsol, corrected for its size, and set against HSE06's band edges", "program": "VASP 6.6.1, with our DFT code for the band edges and the permittivity, and pydefect 0.10.1 for the correction", "known_error": "This sort of defect wasn't checked systematically, but donors' levels deeper than 0.1 eV were 0.4 eV from measured ones on average, and anion vacancies' 0.6 eV; formation energies were 0.5 eV off for Schottky and Frenkel pairs, nearly all in halides, and a like calculation of neutral oxygen vacancies was 0.8 eV off."}, "notes": ["Charges from +3 to −1 were calculated, in a supercell of 48 atoms whose images lie 10.5 Å apart. There, at one mean-value k-point, away from Γ, VASP relaxed 16 defect structures with PBEsol, and then, with r²SCAN, the best at each charge that the defect held. A relaxation stops, often at its first step in the second functional, once it is predicted to gain under 4 meV more in the first or 8 meV in the second, and that gain is counted. One that runs out of steps may have up to 50 meV left. The size correction (after Kumagai and Oba) uses a static permittivity of 9.0 to 9.1 by axis.", "The remaining notes are on the crystal's structure and ground state.", "r²SCAN puts Cu's and Ag's filled d levels too high, so such a compound's gap is typically 0.6 to 1.1 eV too narrow, and can close."], "caution": "Some of these results are doubtful; see the notes after them.", "structure": {"cell": {"a": 5.756, "c": 10.391}, "sites": [["Ag", "4a", 0, 0, 0], ["Ga", "4b", 0, 0, 0.5], ["S", "8d", 0.2893, 0.25, 0.125]], "relaxed_in": "r²SCAN", "starting_structure": "a measured one from the Crystallography Open Database"}, "values": {"host_band_gap_eV": 2.25, "stable_charges": [1, 0, -1], "transition_levels": [{"charges": "+1/0", "above_valence_band_eV": 0.38, "below_conduction_band_eV": 1.87}, {"charges": "0/-1", "above_valence_band_eV": 1.11, "below_conduction_band_eV": 1.14}], "formation_energy_with_fermi_level_at_valence_band_top_eV": {"+1": 1.86, "0": 2.24, "-1": 3.35}, "formation_energy_with_fermi_level_in_mid_gap_eV": 2.23, "growth_for_these_energies": {"favours_the_defect": "most", "chemical_potentials_from_elements_at_0_K_eV": {"S": 0.0, "Ga": -2.29}, "in_equilibrium_with": ["elemental S", "solid AgS₂ (structure by analogy)"]}, "opposite_growth": {"chemical_potentials_from_elements_at_0_K_eV": {"S": -0.98, "Ga": -0.57}, "in_equilibrium_with": ["elemental Ag", "solid GaS from the Materials Project"], "adds_to_formation_energy_eV": 2.7}, "unpaired_electrons": {"+1": 0, "0": 1, "-1": 0}, "capture_of_a_carrier": {"charge_before": 0, "captures": "electron", "zero_phonon_line_eV": 1.14, "relaxation_energy_eV": 0.17, "mean_phonon_energy_meV": 30, "huang_rhys_factor": null, "classical_barrier_to_nonradiative_capture_eV": 1.43, "emission_peak_if_radiative_eV": 0.97, "emission_width_at_300_K_eV": 0.23}}, "ground_state": {"method": "r²SCAN", "program": "our DFT code", "energy_above_hull_meV_per_atom": 0, "magnetic_order": "none"}, "notes_on_the_results": {"notes": ["Aligned by the mean electrostatic potential, HSE06's valence-band top lies 0.49 eV below r²SCAN's, and its conduction-band bottom 0.22 eV above r²SCAN's, whose gap is 1.54 eV with the supercell's settings. Unless it is said below, a deep level stays put while those edges move, so its depth changes by that edge's shift.", "At a charge of +1, it has 4 S at 2.25 to 2.48 Å, where Ga had 4 S at 2.29 Å. At a charge of 0, with one unpaired electron and 49% of the atoms' spin on two S, it has 2 S at 2.09 to 2.21 Å, where Ga had 4 S at 2.29 Å (of which 2 S are now 2.67 to 3.16 Å away), and lies 1.1 Å off the site. At a charge of −1, it has 3 S at 2.09 to 2.46 Å, where Ga had 4 S at 2.29 Å (of which 1 S is now 3.18 Å away), and lies 0.9 Å off the site.", "At a charge of 0 the defect can capture an electron from the conduction-band bottom, which frees 1.14 eV. The atoms then move, by 6.2 amu^½ Å in mass-weighted distance, and give 0.17 eV to phonons, so the emission peaks at 0.97 eV. Of that relaxation, 0.08 eV is the correction for the cell's size, mostly for the ions' polarisation beyond it. The motion and its forces are only those within the cell. By the forces that set off that motion, the phonons' mean energy is 30 meV, and so the Huang–Rhys factor is 5.4. That makes the band 0.17 eV wide at half its height in the cold, and 0.23 eV at 300 K. The two states' parabolas cross 1.4 eV up, which is the classical barrier to capture without light. Any error in HSE06's gap passes into these energies. Stiff modes rule the phonons' mean energy, and far softer ones the atoms' motion, so that Huang–Rhys factor can't be trusted. In our tests in GaN, this method's emission peaks were 0.15 to 0.9 eV too low.", "These numbers aren't settled, and are only for information. With the Fermi level at the valence-band top, the formation energy came out at 2.15 eV at a charge of +2.", "With the Fermi level at the valence-band top, the formation energy is 3.02 eV at a charge of +3. By these runs that charge is never stable, and in a larger cell the defect may not keep it.", "The level (+1/0) lies inside r²SCAN's own valence band, and would leave the gap if it moved with that edge to HSE06's. Only the nearest neighbours are listed, so longer bonds may be left out."]}, "run_times": {"this_property": ["Our DFT code, r²SCAN single point (8 atoms, 75 k-points): 6 s on 4 vCPUs (AMD EPYC).", "Our DFT code, HSE06 single point with band energies (8 atoms, 75 k-points, bands at 1 k-point): 32 s on 16 vCPUs (AMD EPYC).", "Our DFT code, r²SCAN single point with band energies (8 atoms, 5×5×5 k-mesh, bands at 4 k-points): 8 s on 4 vCPUs (AMD EPYC).", "Our DFT code, r²SCAN DFPT Γ-point phonons, permittivity and Born charges with their ground state (8 atoms, 5×5×5 k-mesh, further k-points of its own for the field's response): 34 s on 16 vCPUs (AMD EPYC).", "pydefect, finite-size charge corrections, 25 runs: 1 to 3 s each on 4 vCPUs, summing to 54 s.", "Its runs, timed or not, include those on the perfect crystal, and any on an element, but not those behind its hull of competing phases."]}}